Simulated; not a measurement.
{"formula": "Ca2Pd4InAs3", "space_group": "P-4m2", "property": "Bader charges", "method": {"name": "r²SCAN, with Bader's analysis of the density", "program": "our DFT code", "known_error": "In our tests on over 100 crystals, our DFT code's and VASP's mean charges of an element differed by 0.01 e in the median, and by about 0.3 e at most, in perchlorates, where our DFT code's match a calculation with all the electrons."}, "notes": ["Sites are numbered by element in the order of the structure's list, and are given only where an element's atoms differ by 0.05 e or more.", "A Bader charge is not an oxidation state: in a salt it's usually smaller, and in an alloy it also counts how the atoms share the space.", "Our own script averages the atoms' charges, and gives any maximum of the density on a bond between two like atoms of a non-metal or metalloid to those atoms.", "Electrons between the atoms, as in an electride, count as an atom's unless the density has a maximum there."], "values": {"mean_charges_e": {"Ca": 1.45, "Pd": -0.52, "In": 0.54, "As": -0.45}, "charges_of_unlike_sites_e": {"Pd1": -0.31, "Pd2": -0.31, "Pd3": -0.73}, "mean_basin_volumes_Å3": {"Ca": 14.1, "Pd": 20.9, "In": 19.5, "As": 21.4}}, "structure": {"cell": {"a": 4.217, "c": 11.004}, "sites": [["Ca", "2g", 0, 0.5, 0.2326], ["Pd", "1a", 0, 0, 0], ["Pd", "1b", 0.5, 0.5, 0], ["Pd", "2g", 0, 0.5, 0.6486], ["In", "1c", 0.5, 0.5, 0.5], ["As", "1d", 0, 0, 0.5], ["As", "2g", 0, 0.5, 0.8694]], "relaxed_in": "r²SCAN", "starting_structure": "a calculated one from the Alexandria database"}, "ground_state": {"method": "r²SCAN", "program": "our DFT code", "energy_above_hull_meV_per_atom": 80, "magnetic_order": "none"}, "run_times": {"this_property": ["Our DFT code, r²SCAN single point with Bader charges (10 atoms, 432 k-points): 40 s on 4 vCPUs (AMD EPYC)."]}}